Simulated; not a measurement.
{"formula": "K2(H6TeO6)(SeO4)", "space_group": "C2/c", "property": "band gap under pressure", "method": {"name": "r²SCAN, from cells of slightly less and more volume with the shape and atoms relaxed, at 0 K", "program": "dft", "known_error": "In our tests of r²SCAN on nine mostly stiff crystals without moments, the gap's dE/d ln V was on average 1.0 eV from the measured one and its dE/dP 7 meV per GPa, though a soft crystal's error per GPa can be many times that."}, "notes": ["The slopes leave out spin–orbit coupling, which can change them.", "The remaining notes are on the crystal's structure and ground state.", "The gap in r²SCAN is typically 20 to 30% too narrow, by our tests."], "values": {"gap_slope_with_pressure_meV_per_GPa": 61.5, "gap_slope_with_log_volume_eV": -1.6, "least_direct_gap_slope_with_log_volume_eV": -2.39, "hydrostatic_bulk_modulus_GPa": 26.0}, "structure": {"cell": {"a": 11.575, "b": 6.424, "c": 13.753, "beta": 105.98}, "sites": [["K", "8f", 0.1513, 0.1958, 0.6394], ["H", "8f", 0.0951, 0.4824, 0.4326], ["H", "8f", 0.1059, 0.015, 0.8927], ["H", "8f", 0.1618, 0.3009, 0.14], ["Te", "4c", 0.25, 0.25, 0], ["Se", "4e", 0, 0.2878, 0.25], ["O", "8f", 0.0342, 0.4343, 0.1629], ["O", "8f", 0.0982, 0.1113, 0.9474], ["O", "8f", 0.1175, 0.1407, 0.3001], ["O", "8f", 0.1713, 0.4834, 0.4873], ["O", "8f", 0.2326, 0.2208, 0.1353]], "relaxed_in": "r²SCAN", "starting_structure": "a calculated one from the Materials Project"}, "ground_state": {"method": "r²SCAN", "program": "dft", "energy_above_hull_meV_per_atom": 0, "band_gap_eV": 4.47, "band_gap_with_spin_orbit_eV": 4.47, "magnetic_order": "none"}, "notes_on_the_results": {"notes": ["With 2% less and more volume (steps of 0.02 in ln V), and the shape and atoms relaxed, the pressure changes by +0.55 and −0.49 GPa, which is a bulk modulus of 26.0 GPa. Each 1% of volume changes a by 0.19%, b by 0.37% and c by 0.46%, and the angles too.", "The r²SCAN gap changes by +31 meV when squeezed and by −33 meV when stretched, so dE/d ln V is −1.60 eV and dE/dP is 61.5 meV per GPa.", "The least direct gap changes by +47 meV when squeezed and by −48 meV when stretched, so its dE/d ln V is −2.39 eV and its dE/dP is 91.7 meV per GPa.", "The remaining notes are on the crystal's structure and ground state.", "The crystal's relaxation began in space group Cc with 40 atoms in the primitive cell, and ended within 0.03 Å of the higher symmetry of space group C2/c."]}, "run_times": {"this_property": ["r²SCAN relaxation in a fixed cell, 9 runs (40 atoms, 100 k-points): from 46 s (1 step) to 1.9 min (6 steps) on 16 vCPUs, summing to 11 min.", "r²SCAN single point with band energies, 3 runs (40 atoms, 24 k-points, bands at 32 k-points): 13 to 17 s each on 16 vCPUs, summing to 45 s.", "Together these used 3.2 vCPU-hours."]}}